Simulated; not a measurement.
{"formula": "K3Mg2PuCl9", "space_group": "C2/m", "property": "magnetic ground state among collinear orders", "method": {"name": "r²SCAN+rVV10", "program": "dft", "known_error": "On compounds of Ce, Yb and the actinides in our tests, it told rightly whether a magnet has a net moment or is an antiferromagnet in 29 of 41, and gave moments to 30 of 43 that have no magnetic order."}, "notes": ["The moments are spins alone, and a site's is that within a sphere whose radius is about 0.4 of its atom's shortest bond.", "The values with spin–orbit coupling rest on a further run, with no atom moved and the spins started along c. All the others leave it out. A small change in an actinide's spin doesn't show that the coupling matters little.", "The moments on plutonium are the spins alone, without the orbital moment, which opposes the spin and is usually as large or larger. The real moments on plutonium, and their order, may be quite different, and in many such metals they vanish. With five 5f electrons plutonium's real moment is about 1 μB at most, and with six it is zero, so a larger spin here doesn't mean a larger real moment.", "r²SCAN puts the filled 5f levels of plutonium too high and the empty ones too low, so the real gap may be much wider than r²SCAN's, as it was by 1.5 to 2 eV in our tests of three dioxides."], "caution": "Some of these results are doubtful; see the notes after them.", "values": {"magnetic_order": "ferromagnetic", "kind_of_order_is_decided_in_this_method": false, "net_moment_μB_per_formula_unit": 6.0, "magnetisation_T": 0.17, "site_moments_μB": {"Pu": 5.4}, "with_spin_orbit": {"sizes_of_spin_moments_μB": {"Pu": 5.22}, "net_spin_moment_μB_per_formula_unit": 5.85}, "without_it_on_the_same_k_points": {"sizes_of_spin_moments_μB": {"Pu": 5.39}, "net_spin_moment_μB_per_formula_unit": 6.0}, "list_of_orders_from_another_structure_or_filling": [{"order": "parallel spins", "energy_meV_per_magnetic_atom": 0}, {"order": "spins opposed in none of the Pu–Pu pairs at 7.15 Å and all at 9.26 Å", "energy_meV_per_magnetic_atom": 0.1}, {"order": "spins opposed in 2/3 of the Pu–Pu pairs at 7.15 Å and none at 9.26 Å", "energy_meV_per_magnetic_atom": 0.6}, {"order": "spins opposed in 2/3 of the Pu–Pu pairs at 7.15 Å and all at 9.26 Å", "energy_meV_per_magnetic_atom": 0.8}]}, "structure": {"cell": {"a": 12.375, "b": 7.156, "c": 9.256, "beta": 90.1}, "sites": [["K", "2a", 0, 0, 0], ["K", "4i", 0.333, 0, 0.7163], ["Mg", "4i", 0.3353, 0, 0.1559], ["Pu", "2c", 0, 0, 0.5], ["Cl", "2b", 0, 0.5, 0], ["Cl", "4e", 0.25, 0.25, 0], ["Cl", "4i", 0.1823, 0, 0.3215], ["Cl", "8j", 0.0771, 0.2563, 0.7006]], "relaxed_in": "r²SCAN+rVV10", "starting_structure": "a calculated one from the Alexandria database"}, "ground_state": {"method": "r²SCAN+rVV10", "program": "dft", "energy_above_hull_meV_per_atom": 80}, "notes_on_the_results": {"notes": ["By their coarse meshes of k-points, the list's energies can be several meV off.", "The runs in the list of orders had another structure, spin state or filling of the orbitals than the ground state, so their energies don't measure the coupling of its spins.", "The crystal's relaxation began in space group P-3m1 with 15 atoms in the primitive cell, and didn't keep that symmetry.", "A partly filled 5f shell has several states in r²SCAN, and a calculation can end in one that is up to 0.1 eV per atom above the lowest, with another gap and another ranking of the magnetic orders. In our tests, r²SCAN's volumes for metals with moments on plutonium ran from 6% too small to 10% too large. An order of the 5f electrons can distort a crystal far more here than it really does: in our tests it strained a cubic one by 3.5%. In our tests, r²SCAN put plutonium's dihalides, Pu₂Cl₅ and Pu₂Br₅ 50 to 150 meV per atom below mixtures of the metal and the trihalide. That is doubtful, since a study of the phase diagram of Pu and PuCl₃ found no lower chloride (Los Alamos report LADC-5728).", "The magnetic order is undecided, since the lowest states are too close to rank with confidence. One of them has opposed spins and no net moment, and the values are for another. The spins lie 7.1 Å or more apart and hardly couple, so they would be paramagnetic at all but the lowest temperatures.", "This is the lowest state found from 11 collinear starts. The list's distances and energies, per Pu, are from rougher runs with fewer k-points, on one structure close to the final one. With the two compared states relaxed and with the full k-points, the best other state lies 0.3 meV per Pu higher.", "The starting structure's symmetry leaves electrons in a partly filled degenerate level, so strains that split it were tried too, and led to this state.", "Parallel spins gain 127 meV per Pu on leaving the crystal's symmetry, under which the electrons share a degenerate level's orbitals equally. That comes from filling some of those orbitals rather than others, together with the distortion, and mostly from the filling if the atoms hardly move.", "Spin–orbit coupling, which the search of orders leaves out, splits an f shell's levels by itself, so the real crystal may gain nothing by distorting."]}}